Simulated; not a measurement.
{"formula": "C16H12N6O6", "space_group": "P2_1/c", "property": "refractive index and optical absorption", "method": {"name": "r²SCAN+rVV10 by independent particles, moved to HSE06's gap, without excitons, local fields, phonons or spin–orbit coupling", "program": "dft", "known_error": "In our tests on three crystals of molecules or rare-gas atoms the refractive index was 6 to 9% too high, partly because their relaxed cells are denser than the measured ones."}, "notes": ["Local fields, which are strong in a molecule or a molecular ion, would lower the index most along its bonds, and can halve the birefringence, though they hardly changed a carbonate's.", "The onsets rest on HSE06's gap, which is too narrow in such crystals, and leave out excitons, which lower a real edge and so take back much of that error, or reverse it. In our two tests, that gap lay 0.3 and 0.4 eV above the measured edge of absorption.", "Coordinates of k are in the reciprocal axes of the conventional cell."], "caution": "The crystal's structure or ground state is in some doubt; see the notes after the results.", "values": {"refractive_index_at_long_wavelengths": 1.89, "electronic_permittivity": 3.57, "refractive_index_at_589_nm": 2.01, "refractive_index_at_589_nm_by_polarisation": {"at 26° from c": 1.86, "along b": 1.97, "at 44° from a": 2.18}, "birefringence_at_long_wavelengths": 0.281, "birefringence_at_589_nm": 0.325, "abbe_number": null, "onset_of_direct_absorption_at_1_per_μm_eV": 2.33, "onset_above_band_gap_eV": 0.07, "onset_of_direct_absorption_at_10_per_μm_eV": 3.12, "direct_absorption_at_589_nm_per_μm": 0, "efficiency_of_an_ideal_solar_cell_0.5_μm_thick_by_direct_absorption_percent": 12.3}, "structure": {"cell": {"a": 6.997, "b": 8.191, "c": 14.012, "beta": 108.85}, "sites": [["C", "4e", 0.0064, 0.0317, 0.3505], ["C", "4e", 0.0854, 0.5846, 0.4151], ["C", "4e", 0.0847, 0.1214, 0.4384], ["C", "4e", 0.1383, 0.5687, 0.8231], ["C", "4e", 0.2903, 0.5439, 0.4575], ["C", "4e", 0.3705, 0.0767, 0.9071], ["C", "4e", 0.3942, 0.009, 0.468], ["C", "4e", 0.4063, 0.6223, 0.5476], ["H", "4e", -0.0101, 0.2058, 0.4622], ["H", "4e", 0.0934, 0.6421, 0.7553], ["H", "4e", 0.1507, 0.5386, 0.1956], ["H", "4e", 0.3563, 0.192, 0.1754], ["H", "4e", 0.428, 0.6589, 0.8553], ["H", "4e", 0.4755, 0.7615, 0.7242], ["O", "4e", 0.2695, 0.1493, 0.8304], ["O", "4e", 0.3403, 0.7295, 0.5916], ["O", "4e", 0.4987, 0.712, 0.2955], ["N", "4e", 0.0832, 0.1208, 0.1209], ["N", "4e", 0.277, 0.1083, 0.4976], ["N", "4e", 0.3314, 0.5778, 0.8817]], "relaxed_in": "r²SCAN+rVV10", "starting_structure": "a measured one from the Crystallography Open Database"}, "ground_state": {"method": "r²SCAN+rVV10", "program": "dft", "energy_above_hull_meV_per_atom": 270, "magnetic_order": "none"}, "notes_on_the_results": {"notes": ["Every transition is moved up by 0.71 eV, which makes the least direct gap 2.32 eV, as in HSE06. The band gap in HSE06 is 2.26 eV, and without phonons nothing is absorbed between the two.", "The transition across r²SCAN+rVV10's least direct gap, at a point near k = (0, 0.4, 0), is forbidden or nearly so: its Kane energy 2|p|²/m is under 0.01 eV. The first transition at that point whose mean Kane energy is 1 eV or more lies 1.60 eV higher.", "Some polarisation reaches 1 per μm at 2.32 eV, and at 3.00 eV all of them do, a spread of 0.68 eV. The first polarisation lies along b and the last at 12° from a, 90° apart.", "Up to 9 eV, the mean ε₂, smoothed by 0.1 eV, has 5 peaks, of which the lowest in energy and the most prominent are 1.5 at 3.2 eV, 2.8 at 3.6 eV, 5.6 at 4.5 eV and 3.9 at 6.5 eV.", "The mean index rises by 0.0933 from 656 to 486 nm, for an Abbe number of 10.8, which doesn't count, since the crystal absorbs at or near those wavelengths.", "Sunlight (AM1.5G) offers 9.6 mA/cm² above the band gap of 2.26 eV, of which a film 500 nm thick on a mirror, with no reflection at its front, absorbs 6.8 by direct transitions. With only the radiative loss of a perfect absorber with that gap, a film's efficiency would be 12.3%.", "The remaining notes are on the crystal's structure and ground state.", "Its volume ends 7% smaller than in the measured structure from which it began. The calculation leaves out thermal and zero-point expansion.", "In our tests on crystals of molecules, so narrow a gap in r²SCAN+rVV10 was typically 25 to 40% narrower than HSE06's, which may itself be too narrow."]}, "run_times": {"this_property": ["HSE06 single point with band energies (80 atoms, 18 k-points, bands at 7 k-points): 35 s on 32 vCPUs (Intel Xeon).", "r²SCAN+rVV10 single point with independent-particle optics (80 atoms, 24 k-points, 330 bands, k·p interpolation between the k-points): 34 s on 16 vCPUs (AMD EPYC).", "r²SCAN+rVV10 single point with independent-particle optics (80 atoms, 24 k-points, 1 k-point for the optics, 102 empty bands): 25 s on 16 vCPUs (AMD EPYC).", "Together these used 34 vCPU-minutes."]}}